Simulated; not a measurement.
{"fragment": "IrCp", "formula": "IrC5H5", "covered_by": "O*, 6 in the cell, or 5.8 a nm²", "abbreviations": {"Cp": "cyclopentadienyl, C5H5"}, "face": "Ir(111)", "about": "Part of a network of reactions for the thermal atomic layer deposition of Ir on itself. The slab was cut from the crystal at rev-vdW-DF2's lattice (a = 3.859 Å), and is 11.1 Å thick, with its lowest 67% of atoms held. In rev-vdW-DF2's tests of this slab with Cl, CO and an adatom, a finer k-mesh than the energies' moved an energy of adsorption by up to 0.02 eV (1.0%), a wider cell (where the site was the same) by 0.05 eV (2.3%), and more held layers by 0.06 eV (2.9%), where the percentages are of those energies' mean size.", "method": "Plane-wave PAW DFT in our DFT code. rev-vdW-DF2 made the structures and vibrations, from starts that learned potentials proposed, and r²SCAN+rVV10, optB88-vdW and RPBE are single points on those structures. optB88-vdW is close kin to rev-vdW-DF2, so their agreement shows little. RPBE has no dispersion, so it binds large fragments too weakly, to the slab and to each other. A star marks what is adsorbed. Energies are electronic, with no zero-point energy unless they say so. PET-MAD ran with D3 dispersion. The slab is Ir96, with its lowest 64 atoms held, in a cell of 1.03 nm² by 27.5 Å, with a dipole correction. Its k-mesh is 2×2 shifted for structures and 3×3 shifted for energies, which are extrapolated from a Gaussian smearing of 0.2 eV. Each energy had a search for lower electronic states. rev-vdW-DF2's also tested for a magnet, and the other methods have spin only where it found one. In a bond or a structure the slab's atoms are marked (s) and the layer's (l), and z is from the slab's highest atom under the layer alone. Atoms count as bonded within 1.22 times the sum of their covalent radii plus 0.1 Å, and hollows of different stacking aren't told apart. Wavenumbers are with the slab held still, so by the reduced mass the stretch of a bond to one of its atoms is too low, by up to about half where that atom is much the lighter. The layer is held still too, so the stretch of a heavy atom's bond to one of its light atoms can be several times too low. The layer's copies are spectators, and whatever the equation names is added to them. Every structure has that same count, which stay whole on the slab but are arranged anew, and its energy is taken against the layer alone, as its own search arranged it, which needn't be the lowest way. What is added can squeeze the spectators into the rest of a small cell, which can cost more than on a wide face at this coverage. Only a metal atom that is added, bare or in a complex, may bond to spectators, and not if one of its ligands is their like. Any other bond to one counts as another species, and so as another step. Whether such a layer would form, or last at a process's temperature, isn't tested here.", "the_layer_alone_in_rev-vdW-DF2": {"copies_by_their_bonds": {"O to 3 Ir": 6}}, "known_errors": ["Against 9 binding energies of H, O and small molecules on Ru, Rh and Ir, derived from measurements, the mean absolute error was 0.33 eV (29% of the mean size) in rev-vdW-DF2, 0.49 (43%) in r²SCAN+rVV10, 0.33 (29%) in optB88-vdW and 0.29 (25%) in RPBE. In rev-vdW-DF2, all of them were too strong. RPBE's error is mostly that of NH₃ and two alkanes, which it binds too weakly or not at all. In rev-vdW-DF2, 7 differences between them of over 0.2 eV (0.61 on average) were 25% off, and 100% had the right sign. So rev-vdW-DF2 missed our pass mark (0.2 eV and 25%, with differences under 50% off and 85% right in sign). Trends between faces are barely tested. No measured case had a halogen, a precursor or a large ligand, or was on Mo or a compound.", "In all 26 whole reactions that were checked against tabulated enthalpies (of metal halides, carbonyls and RuO₄), all four methods put the way from the gaseous precursor to the film too far uphill, by a mean 1.6 to 1.9 eV a molecule (47% to 57% of the mean size). Their spread doesn't show this error, and how it's shared among the steps is unknown.", "That check is of clean faces. Among spectators only two values were checked, water's binding among O on Ru and CO's barrier to burning among O on Rh (with 0.44 of a layer, against the measured 0.5), and the mean absolute error was 0.18 eV (20% of the mean size) in rev-vdW-DF2, 0.33 (37%) in r²SCAN+rVV10, 0.18 (21%) in optB88-vdW and 0.27 (30%) in RPBE. These are too few for a pass.", "A lower arrangement may exist. A fragment that is no step's reactant has seldom had such a start.", "Of 161 random states and tops on covered faces, a search twice as long from another seed found one lower by over 0.1 eV for 29 (18%), by 1.12 eV at most, and only a higher one for 25. It found one for 1 of the 2 that had none.", "In 14 random cases with no spin in the narrower cells, VASP's r²SCAN+rVV10 gave the saddles' heights over their two ends within 0.008 eV of this program's on average (1.0% of their mean size), and 0.04 eV at worst."], "search": "The learned potential PET-MAD relaxed 56 starts, and then 32 changes to the lowest. Another learned potential relaxed the lowest again. DFT relaxed 5 of the proposed structures.", "reaction": "Ir(solid) + 5 CH4(g) → Ir(Cp)* + 7.5 H2(g)", "its_energy_eV": {"covered": {"rev-vdW-DF2": 5.16, "r²SCAN+rVV10": 5.65, "optB88-vdW": 5.1, "RPBE": 6.38, "range": "1.28 eV, 23% of their mean size (0.55 eV without RPBE)", "signs": "agree"}, "clean": {"rev-vdW-DF2": 4.91, "r²SCAN+rVV10": 5.41, "optB88-vdW": 4.88, "RPBE": 6.06}}, "rise_from_the_clean_face_eV": {"rev-vdW-DF2": 0.24, "r²SCAN+rVV10": 0.25, "optB88-vdW": 0.22, "RPBE": 0.32, "range": "0.10 eV, 39% of their mean size (0.03 eV without RPBE)", "signs": "agree"}, "in_rev-vdW-DF2": {"bonded": "Ir to 3 Ir", "bonded_on_the_clean_face": "Ir to 3 Ir", "bonds_to_the_slab_Å": {"Ir1–Ir(s)": [2.53, 2.54, 2.59]}, "own_bonds_Å": {"Ir1–C2": 2.2, "Ir1–C4": 2.22, "C2–C4": 1.44, "Ir1–C6": 2.21, "C4–C6": 1.44, "Ir1–C8": 2.22, "C6–C8": 1.44, "Ir1–C10": 2.2, "C2–C10": 1.44, "C8–C10": 1.44}, "bader_charge_e": 0.38, "bader_charges_e": {"Ir1": 0.28, "C2": -0.08, "C4": -0.08, "C6": -0.08, "C8": -0.08, "C10": -0.08}, "work_function_eV": {"the_layer_alone": 6.13, "with_it": 4.76}, "wavenumbers_cm-1": "35 45 48 60 64 133 314 327 342 548 551 801 802 815 823 841 891 893 988 989 1042 1045 1095 1244 1325 1328 1393 1396 3137 3140 3149 3150 3158", "to_the_nearest_spectators_Å": ["H5–O(l) 3.06", "H3–O(l) 3.11", "Ir1–O(l) 4.15"], "structure_Å": "Ir1 0.00 0.00 1.88; C2 0.69 -1.06 3.69; H3 1.30 -1.96 3.62; C4 1.19 0.29 3.74; H5 2.23 0.60 3.70; C6 0.05 1.17 3.75; H7 0.08 2.26 3.75; C8 -1.14 0.37 3.75; H9 -2.17 0.74 3.73; C10 -0.74 -1.01 3.69; H11 -1.41 -1.87 3.63; Ir(s) 1.39 -0.75 -0.12; Ir(s) 0.02 1.66 -0.10; Ir(s) -1.36 -0.76 -0.12; O(l) 4.04 0.79 1.24; O(l) 1.38 -3.96 1.24; O(l) -4.02 0.79 1.24"}, "run_times": ["a search for a fragment's layers with the learned potential PET-MAD (114 atoms): 1,346 s on 16 vCPUs (AMD EPYC).", "anneals by molecular dynamics, and relaxations with a learned potential, and not DFT (102 atoms): 136 s on one shared H100.", "relaxations with a learned potential, and not DFT, 2 runs (102 to 113 atoms): 1 s each on one shared H100.", "rev-vdW-DF2 relaxation of a slab in our DFT code, 9 runs (102 to 113 atoms): 75 to 1,563 s each on 16 vCPUs (AMD EPYC, Intel Xeon).", "rev-vdW-DF2 single point on a slab in our DFT code, with a search for lower electronic states, 3 runs (102 to 113 atoms): 43 to 1,217 s each on 16 vCPUs (AMD EPYC, Intel Xeon).", "a search for a fragment's poses with the learned potential PET-MAD (107 atoms): 522 s on 16 vCPUs (AMD EPYC).", "a search for a fragment's poses among spectators with the learned potential PET-MAD (113 atoms): 273 s on 16 vCPUs (AMD EPYC).", "r²SCAN+rVV10 single point on a slab in our DFT code, with a search for lower electronic states, 2 runs (102 to 113 atoms): 228 to 239 s each on 16 vCPUs (AMD EPYC).", "optB88-vdW single point on a slab in our DFT code, with a search for lower electronic states, 2 runs (102 to 113 atoms): 60 to 88 s each on 16 vCPUs (AMD EPYC).", "RPBE single point on a slab in our DFT code, with a search for lower electronic states, 2 runs (102 to 113 atoms): 61 to 270 s each on 16 vCPUs (AMD EPYC, Intel Xeon).", "rev-vdW-DF2 force constants of an adsorbate by finite differences in our DFT code, 2 runs (113 atoms): 559 to 1,172 s each on 16 vCPUs (AMD EPYC)."]}